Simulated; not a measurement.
{"formula": "PbSe", "space_group": "Cm", "property": "effective masses", "method": {"name": "r²SCAN+rVV10 without spin–orbit coupling or phonons, as the bare bands' conductivity masses, averaged over each edge's carriers at 300 K", "program": "The DFT code and BoltzTraP2 26.3.1", "known_error": "Without spin–orbit coupling, masses in compounds of Tl, Pb, Bi, Po or At can be far off, and in our tests on two lead chalcogenides were about four times the measured ones or more."}, "notes": ["A carrier's mass is the harmonic mean over directions.", "The distance to the next band is the least at one k-point, among the states within 0.1 eV of the edge.", "Spin–orbit coupling on its heavy atoms can change the masses markedly.", "Coordinates of k are in the reciprocal axes of the conventional cell.", "The remaining notes are on the crystal's structure and ground state.", "Without spin–orbit coupling, the gap in r²SCAN+rVV10 of a compound of Pb, Bi or Po can be far wider than the real one, as it is in PbTe and Bi₂Te₃.", "With spin–orbit coupling a gap in r²SCAN+rVV10 is usually too narrow, so it needn't be nearer the real one than the gap without."], "caution": "Some of these results are doubtful; see the notes after them.", "structure": {"cell": {"a": 11.742, "b": 4.222, "c": 8.009, "beta": 116.09}, "sites": [["Pb", "2a", 0, 0, 0], ["Pb", "2a", 0.1519, 0, 0.6566], ["Pb", "2a", 0.3314, 0, 0.2956], ["Se", "2a", 0.4095, 0, 0.7272], ["Se", "2a", 0.5954, 0, 0.3771], ["Se", "2a", 0.7672, 0, 0.02]], "relaxed_in": "r²SCAN+rVV10", "starting_structure": "a calculated one from the Alexandria database"}, "values": {"electron_mass_mₑ": 0.31, "electron_masses_by_direction_mₑ": {"normal to the ab plane": 0.23, "along a": 0.35, "along b": 0.42}, "electron_density_of_states_mass_mₑ": 0.6, "effective_density_of_conduction_states_at_300_K_per_cm3": 1.2e+19, "conduction_bottom_at": "near k = (0, 0.42, 0.5)", "distance_to_the_next_conduction_band_eV": 0.48, "hole_mass_mₑ": 0.52, "hole_masses_by_direction_mₑ": {"at 4° from the normal to the ab plane": 0.27, "along b": 0.52, "at 4° from a": 5.7}, "hole_density_of_states_mass_mₑ": 2.4, "effective_density_of_valence_states_at_300_K_per_cm3": 9.3e+19, "valence_top_at": "near k = (0.25, 0, 0.22)", "distance_to_the_next_valence_band_eV": 0.23}, "measured": ["Measured on PbSe (Fm-3m): electron mass 0.3 m_e (density-of-states).", "Measured on PbSe (NaCl-type, Fm-3m): electron mass 0.048 m_e (density-of-states).", "Measured on PbSe (Fm-3m): electron mass 0.07 m_e (300 K).", "Measured on PbSe (NaCl type, Fm-3m): electron mass 0.3 m_e (300 K, density-of-states).", "Measured on PbSe (Fm-3m): hole mass 0.34 m_e (weighted average).", "Measured on PbSe (Fm-3m): hole mass 0.34 m_e (300 K).", "Measured on PbSe (halite, Fm-3m): hole mass 0.34 m_e."], "ground_state": {"method": "r²SCAN+rVV10", "program": "dft", "energy_above_hull_meV_per_atom": 77, "magnetic_order": "none"}, "notes_on_the_results": {"notes": ["The valence band comes within 0.02 eV of its top at a point near k = (0.08, 0, −0.31) too.", "HSE06 puts the conduction bottom at zone-boundary point k = (1, 0, 0), so the electrons' masses may differ from these.", "HSE06 puts the valence top near k = (0.17, 0, 0.25), so the holes' masses may differ from these.", "The remaining notes are on the crystal's structure and ground state.", "The crystal lies 77 meV per atom above another structure of this formula, a measured one (COD 9011360) in space group Fm-3m."]}, "run_times": {"this_property": ["r²SCAN+rVV10 single point with band energies, 2 runs (6 atoms, 60 k-points): 7 s (bands at 2 k-points) and 19 s (bands at 85 k-points) on 4 vCPUs (AMD EPYC).", "r²SCAN+rVV10 single point with band energies, 4 runs (6 atoms, 60 k-points): from 10 s (bands at 320 k-points) to 15 s (bands at 279 k-points) on 16 vCPUs (AMD EPYC), summing to 50 s.", "BoltzTraP2, band interpolation and Boltzmann transport (6 atoms, 3 bands, 594 irreducible k-points): 8 s on 4 vCPUs (AMD EPYC).", "Together these used 16 vCPU-minutes."]}}